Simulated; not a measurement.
{"formula": "Mg2CuGa3", "space_group": "Pmm2", "property": "electric field gradients and quadrupole couplings", "method": {"name": "r²SCAN", "program": "dft", "known_error": "In our tests on 74 crystals, 83 quadrupole couplings of various elements lay typically 10% from the measured ones, and within 25% four times in five, though small ones can be far off."}, "notes": ["The gradients are for atoms at rest. Vzz is the tensor's principal value of largest size. A coupling is the size of eQVzz/h, for the isotope's tabulated quadrupole moment Q (Stone, IAEA, INDC(NDS)-0833, 2021). A site's number counts its element's sites in the structure's order."], "caution": "Some of these results are doubtful; see the notes after them.", "values": {"sites": {"Mg1": {"Vzz_1e21_V_per_m2": -0.07, "asymmetry": 0.81, "isotope": "25Mg", "quadrupole_coupling_size_MHz": 0.357, "highest_NQR_line_MHz": 0.097}, "Mg2": {"Vzz_1e21_V_per_m2": -0.33, "asymmetry": 0.57, "isotope": "25Mg", "quadrupole_coupling_size_MHz": 1.61, "highest_NQR_line_MHz": 0.457}, "Cu": {"Vzz_1e21_V_per_m2": 3.62, "asymmetry": 0.09, "Vzz_axis": "along a", "isotope": "63Cu", "quadrupole_coupling_size_MHz": 19.3, "highest_NQR_line_MHz": 9.64}, "Ga1": {"Vzz_1e21_V_per_m2": 10.3, "asymmetry": 0.32, "isotope": "69Ga", "quadrupole_coupling_size_MHz": 42.7, "highest_NQR_line_MHz": 21.7}, "Ga2": {"Vzz_1e21_V_per_m2": 10.1, "asymmetry": 0.44, "isotope": "69Ga", "quadrupole_coupling_size_MHz": 41.9, "highest_NQR_line_MHz": 21.6}, "Ga3": {"Vzz_1e21_V_per_m2": 8.73, "asymmetry": 0.03, "isotope": "69Ga", "quadrupole_coupling_size_MHz": 36.1, "highest_NQR_line_MHz": 18.0}}}, "structure": {"cell": {"a": 3.258, "b": 4.245, "c": 7.436}, "sites": [["Mg", "1a", 0, 0, 0], ["Mg", "1b", 0, 0.5, 0.462], ["Cu", "1c", 0.5, 0, 0.3104], ["Ga", "1c", 0.5, 0, 0.6343], ["Ga", "1d", 0.5, 0.5, 0.1516], ["Ga", "1d", 0.5, 0.5, 0.8132]], "relaxed_in": "r²SCAN", "starting_structure": "a calculated one from the Alexandria database"}, "ground_state": {"method": "r²SCAN", "program": "dft", "energy_above_hull_meV_per_atom": 56, "magnetic_order": "none"}, "notes_on_the_results": {"notes": ["By Löwdin's projections, Cu's d orbitals hold 9.77 electrons, and dxy + dx²−y² − (dxz + dyz)/2 − dz² is −0.07, with z along the axis of Vzz. These counts move charge from anions to cations, so they compare only between sites with like neighbours, and to about 0.03 electron. A positive imbalance makes Vzz more positive, but uneven p orbitals, which aren't counted, often outweigh it.", "At Mg1, Mg2, Ga1, Ga2 and Ga3, a coarser mesh of k-points may change the gradient by up to a quarter, or by 0.04 × 10²¹ V/m² where it is small.", "Where the asymmetry is near 1, Vzz's sign and axis say little."]}, "run_times": {"this_property": ["r²SCAN single point with electric field gradients (6 atoms, 3,744 k-points): 30 s on 16 vCPUs (AMD EPYC).", "r²SCAN single point with electric field gradients (6 atoms, 1,792 k-points): 48 s on 4 vCPUs (AMD EPYC).", "r²SCAN single point (6 atoms, 880 k-points): 45 s on 4 vCPUs (AMD EPYC).", "Together these used 14 vCPU-minutes."]}}